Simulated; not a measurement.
{"formula": "VCr4Al", "space_group": "P4/mmm", "property": "band gap", "method": {"name": "HSE06, without phonons or spin–orbit coupling", "program": "dft", "known_error": "In our tests HSE06 closed several narrow gaps, of up to 0.3 eV, and an optical one of 0.75 eV. A zero can also be false where the real crystal has a lower symmetry."}, "notes": ["The remaining notes are on the crystal's structure and ground state.", "r²SCAN puts the magnetic metals Cr, Fe and Co too low in energy beside many of their compounds, so one that has been made can seem unstable, most of all where that element is among its competing phases.", "r²SCAN can give a metal moments that are too large, or that the real one lacks, and can choose the wrong order.", "r²SCAN's large moments on Cr made several metals' volumes over 5% too large in our tests."], "structure": {"cell": {"a": 2.98, "c": 8.987}, "sites": [["V", "1a", 0, 0, 0], ["Cr", "2g", 0, 0, 0.3234], ["Cr", "2h", 0.5, 0.5, 0.1686], ["Al", "1d", 0.5, 0.5, 0.5]], "relaxed_in": "r²SCAN", "starting_structure": "a calculated one from the Alexandria database"}, "values": {"band_gap_eV": 0.0}, "ground_state": {"method": "r²SCAN", "program": "dft", "energy_above_hull_meV_per_atom": 65, "band_gap_eV": 0.0, "magnetic_order": "ferrimagnetic"}, "notes_on_the_results": {"notes": ["Neither spin has a gap at the Fermi level in HSE06."]}, "run_times": {"this_property": ["HSE06 single point with band energies (6 atoms, 243 k-points, bands at 13 k-points, spin-polarised): 27 s on 16 vCPUs (AMD EPYC).", "HSE06 single point (6 atoms, 243 k-points, spin-polarised): 66 s on 16 vCPUs (Intel Xeon).", "Together these used 25 vCPU-minutes."]}}